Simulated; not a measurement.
{"formula": "Sr4AlBi4", "space_group": "P4_2/nmc", "property": "orbital make-up of the electronic states", "method": {"name": "r²SCAN+rVV10, with Löwdin's projections of the states", "program": "our DFT code", "known_error": "In our tests on 61 crystals, our DFT code and VASP agreed within 0.05 eV on a centre and 1 point on a share nine times in ten, but another choice of orbitals often changes a share by 10 to 60% of itself, and typically moves a centre by 0.1 eV, or by 0.3 for an early metal's d and 0.7 for a metal's p."}, "notes": ["Our DFT code projects the states on free atoms' orbitals, made orthogonal by Löwdin's method, and our own script averages over energy, so counts and shares are approximate.", "A shell's centre is the mean energy of the middle 80% of its filled states, over all its element's atoms, and its marks are the means around their 10% and 90% points. Its count includes its share of the bonds, so a formally empty shell has one too.", "Energies are from the Fermi level, and states are counted down to −17 eV. A shell may have gaps between its marks, so its centre is a mean and needn't be a level. Weight in a distant band can pull a mark far out, and the centre too.", "Densities of states are of both spins, and are converged to about 5%, except beside narrow peaks and in dips. Those at the Fermi level are averaged over about 0.1 eV, so beside a steep edge they take in its tail.", "The rest of the states lies in shells that aren't named, such as most elements' outer s, or in no orbital, as between the atoms. Most metals' empty p shells aren't projected on, so their neighbours' counts and shares take in part of that weight.", "The empty d shell of Sr is projected on for the shares, and not for the counts.", "The d shell of Sr is wide enough to take in part of the neighbours' states, so its weight at the Fermi level can be too high.", "These states are calculated without spin–orbit coupling, which would split Bi 6p."], "structure": {"origin_choice": 2, "cell": {"a": 9.682, "c": 6.997}, "sites": [["Sr", "8g", 0.25, 0.0138, 0.5509], ["Al", "2a", 0.75, 0.25, 0.75], ["Bi", "8g", 0.25, 0.5105, 0.0361]], "relaxed_in": "r²SCAN+rVV10", "starting_structure": "a calculated one from the Alexandria database"}, "values": {"filled_shells": {"Al 3p": {"electrons_per_atom": 2.1, "centre_eV": null, "lower_mark_eV": null, "upper_mark_eV": -1.4}, "Bi 6s": {"electrons_per_atom": 1.8, "centre_eV": -10.08, "lower_mark_eV": -10.6, "upper_mark_eV": -8.3}, "Bi 6p": {"electrons_per_atom": 4.4, "centre_eV": -1.26, "lower_mark_eV": -3.0, "upper_mark_eV": -0.3}}, "states_at_the_fermi_level_per_eV_per_atom": 0.49, "mean_states_per_eV_per_atom_in_ranges_from_the_fermi_level": {"−1.5 to 0 eV": 0.94, "−0.3 to 0 eV": 0.67, "0 to 0.3 eV": 0.33, "0 to 1.5 eV": 0.11}, "shares_at_the_fermi_level_percent": {"Bi 6p": 80, "Sr 4d": 17, "the rest": 2}, "states_at_the_fermi_level_per_eV_per_atom_of_its_element": {"Sr 4d": 0.19, "Al 3p": 0.014, "Bi 6s": 0.004, "Bi 6p": 0.88}}, "ground_state": {"method": "r²SCAN+rVV10", "program": "our DFT code", "energy_above_hull_meV_per_atom": 38, "magnetic_order": "none"}, "notes_on_the_results": {"notes": ["Part of Al 3p lies far down, among the s bands, which pull its lower mark down to −10.0 eV, and can pull its centre too, which comes out at −3.82 eV, so neither is given as a value.", "Within 1.5 eV of the Fermi level the density of states, per eV and atom and averaged over about 0.1 eV, is highest (1.47) at −0.45 eV. It stays above half of that from −1.03 to −0.18 eV. Unaveraged, it is under 0.002, as in a gap or a very light band, from about +0.47 to +0.82 eV.", "The remaining notes are on the crystal's structure and ground state.", "Spin–orbit coupling takes the ground state's density of states at the Fermi level from 0.49 to 0.37 per eV per atom."]}, "run_times": {"this_property": ["Our DFT code, r²SCAN+rVV10 single point with density of states, 2 runs (18 atoms, 80 k-points, 490-point k-mesh for the density of states): 72 to 82 s each on 16 vCPUs (Intel Xeon).", "Of these, the runs added for the analysis of the shells (methods run: r²SCAN+rVV10) used 22 vCPU-minutes.", "Of these, the runs added for the analysis of the Fermi level (methods run: r²SCAN+rVV10) used 19 vCPU-minutes.", "A calculation may also rest on runs that weren't added for it."]}}